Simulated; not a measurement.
{"formula": "Cr3Sb(PO4)6", "space_group": "P1", "property": "effective masses", "method": {"name": "r²SCAN+U without spin–orbit coupling or phonons, as the bare bands' conductivity masses, averaged over each edge's carriers at 300 K", "program": "The DFT code and BoltzTraP2 26.3.1"}, "notes": ["A carrier's mass is the harmonic mean over directions.", "The distance to the next band is the least at one k-point, among the states within 0.1 eV of the edge.", "A density-of-states mass is that of one band with both spins which would hold as many carriers.", "The moments are held in their order, which a real crystal may have lost at 300 K. Another order, even of nearly the same energy, can halve or double a heavy mass.", "These masses can depend strongly on the U, and with the same U two codes differed by a quarter in one of our tests. Real carriers in such a crystal may hop as small polarons, which are left out.", "Coordinates of k are in the reciprocal axes of the conventional cell.", "The remaining notes are on the crystal's structure and ground state.", "r²SCAN+U can choose the wrong magnetic order, or give one to a crystal that really has none.", "With a U, an order of the d orbitals can distort a crystal far more than it really does."], "caution": "Some of these results are doubtful; see the notes after them.", "values": {"electron_mass_mₑ": 19, "electron_masses_by_direction_mₑ": {"at 24° from [1−11]": 11, "at 25° from [1−1−1]": 21, "at 18° from [11−1]": 41}, "electron_density_of_states_mass_mₑ": 9.3, "effective_density_of_conduction_states_at_300_K_per_cm3": 7.1e+20, "conduction_bottom_at": "zone-boundary point k = (0, 0, 0.5)", "distance_to_the_next_conduction_band_of_its_spin_eV": 0.0, "distance_to_the_conduction_bottom_of_the_other_spin_eV": 2.06, "hole_mass_mₑ": 7.1, "hole_masses_by_direction_mₑ": {"at 20° from the normal to the bc plane": 3.6, "at 19° from [01−1]": 11, "at 6° from [011]": 19}, "hole_density_of_states_mass_mₑ": 6.6, "effective_density_of_valence_states_at_300_K_per_cm3": 4.3e+20, "valence_top_at": "near k = (0.04, −0.13, 0.29)", "distance_to_the_next_valence_band_of_its_spin_eV": 0.02, "distance_to_the_valence_top_of_the_other_spin_eV": 0.48}, "structure": {"cell": {"a": 8.202, "b": 8.21, "c": 8.653, "alpha": 61.77, "beta": 61.89, "gamma": 60.07}, "sites": [["Cr", "1a", 0, 0, 0], ["Cr", "1a", 0.213, 0.2155, 0.3613], ["Cr", "1a", 0.4929, 0.4958, 0.5169], ["Sb", "1a", 0.7094, 0.7089, 0.8754], ["P", "1a", 0.1113, 0.3819, 0.6902], ["P", "1a", 0.3198, 0.8935, 0.1872], ["P", "1a", 0.3801, 0.8196, 0.6893], ["P", "1a", 0.6032, 0.3166, 0.1926], ["P", "1a", 0.8191, 0.1121, 0.6883], ["P", "1a", 0.8899, 0.6037, 0.1904], ["O", "1a", 0.0914, 0.4556, 0.217], ["O", "1a", 0.1281, 0.1895, 0.8488], ["O", "1a", 0.1663, 0.3512, 0.5097], ["O", "1a", 0.1789, 0.874, 0.1336], ["O", "1a", 0.1882, 0.832, 0.8465], ["O", "1a", 0.24, 0.0936, 0.2121], ["O", "1a", 0.2515, 0.467, 0.6683], ["O", "1a", 0.3481, 0.7322, 0.3656], ["O", "1a", 0.3477, 0.9805, 0.5087], ["O", "1a", 0.4564, 0.2414, 0.2101], ["O", "1a", 0.4686, 0.6166, 0.6645], ["O", "1a", 0.5203, 0.8821, 0.0295], ["O", "1a", 0.5356, 0.8455, 0.7213], ["O", "1a", 0.55, 0.3512, 0.3724], ["O", "1a", 0.5741, 0.517, 0.034], ["O", "1a", 0.6144, 0.2491, 0.6751], ["O", "1a", 0.7291, 0.5499, 0.3651], ["O", "1a", 0.8126, 0.1703, 0.1507], ["O", "1a", 0.8447, 0.1287, 0.8449], ["O", "1a", 0.8478, 0.8972, 0.7221], ["O", "1a", 0.871, 0.813, 0.1493], ["O", "1a", 0.8853, 0.5743, 0.0284], ["O", "1a", 0.8976, 0.5376, 0.7211], ["O", "1a", 0.9768, 0.1652, 0.5069]], "relaxed_in": "r²SCAN+U (U = 1 eV on Cr)", "starting_structure": "a calculated one from the Materials Project"}, "ground_state": {"method": "r²SCAN+U", "program": "dft", "energy_above_hull_meV_per_atom": 48, "magnetic_order": "ferromagnetic"}, "notes_on_the_results": {"notes": ["The valence band comes within 0.02 eV of its top at the zone-boundary point k = (0, 0, 0.5) too.", "The gap of these bands, 0.27 eV, is well under HSE06's, 1.14, but HSE06 can overstate the gaps of such compounds, so either may be the nearer.", "The real crystal may be a metal, without these band edges.", "The remaining notes are on the crystal's structure and ground state.", "The crystal's relaxation moved far from the starting structure.", "The crystal's relaxation began in space group R3 with 34 atoms in the primitive cell, and didn't keep that symmetry.", "In our tests on oxides of tetravalent or pentavalent Cr, so narrow a gap in r²SCAN with a U was typically a quarter of HSE06's. So it may be several times too narrow, though the only one that we could set against measurement was too wide."], "on_the_method": {"known_error": "We have no test on magnets or on bands as narrow as its electrons' and holes', whose masses depend strongly on the functional and the U, and whose real carriers often hop as small polarons."}}, "run_times": {"this_property": ["r²SCAN+U single point with band energies, 6 runs (34 atoms, 120 k-points, spin-polarised): from 93 s (bands at 2 k-points) to 5.8 min (bands at 320 k-points) on 16 vCPUs (AMD EPYC), summing to 18 min.", "BoltzTraP2, band interpolation and Boltzmann transport (34 atoms, 11 bands, 432 irreducible k-points): 6 s on 4 vCPUs (AMD EPYC).", "Together these used 4.9 vCPU-hours."]}}